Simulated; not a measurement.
{"formula": "Sr2ZnP2", "space_group": "Cmc2_1", "property": "point defect", "of": {"defect": "P vacancy", "site": ["P", "4a", 0, 0.4385, 0.7982]}, "method": {"name": "DD-RSH-CAM supercell at one k-point, with the atoms held where r²SCAN+rVV10 left them after a search in PBEsol, and corrected for its size", "program": "VASP 6.6.1, with our DFT code for the band gap and the permittivities, and pydefect 0.10.1 for the correction", "known_error": "Seven anion vacancies' levels were 0.2 eV from measured ones on average."}, "notes": ["Charges from +3 to −1 were calculated, in a supercell of 50 atoms whose images lie 11.1 Å apart. There, at one mean-value k-point, away from Γ, VASP relaxed twelve defect structures with PBEsol, and then, with r²SCAN+rVV10, the best at each charge that the defect held. A relaxation stops, often at its first step in the second functional, once it is predicted to gain under 4 meV more in the first or 8 meV in the second, and that gain is counted. One that runs out of steps may have up to 50 meV left. The size correction (after Kumagai and Oba) uses a static permittivity of 14.3 to 18.2 by axis. Of two sites it is on the one that is lowest at a charge of +3, by 0.42 eV in PBEsol. Its other charges were started only there, and on another site its levels may differ.", "The remaining notes are on the crystal's structure and ground state.", "The gap in r²SCAN+rVV10 is typically 20 to 30% too narrow, by our tests."], "caution": "Some of these results are doubtful; see the notes after them.", "structure": {"cell": {"a": 4.197, "b": 16.093, "c": 7.395}, "sites": [["Sr", "4a", 0, 0.0348, 0], ["Sr", "4a", 0, 0.2064, 0.3281], ["Zn", "4a", 0, 0.4054, 0.1412], ["P", "4a", 0, 0.165, 0.7215], ["P", "4a", 0, 0.4385, 0.7982]], "relaxed_in": "r²SCAN+rVV10", "starting_structure": "a calculated one from the Alexandria database"}, "values": {"host_band_gap_eV": 1.67, "stable_charges": [2, 1, 0, -1], "further_charges_may_be_stable": true, "transition_levels": [{"charges": "+2/+1", "above_valence_band_eV": 0.6, "below_conduction_band_eV": 1.07}, {"charges": "+1/0", "above_valence_band_eV": 1.33, "below_conduction_band_eV": 0.34}, {"charges": "0/-1", "above_valence_band_eV": 1.57, "below_conduction_band_eV": 0.1}]}, "ground_state": {"method": "r²SCAN+rVV10", "program": "our DFT code", "energy_above_hull_meV_per_atom": 0, "magnetic_order": "none"}, "notes_on_the_results": {"notes": ["VASP then ran DD-RSH-CAM on five of the defect's structures and on the perfect cell, with the atoms held. Those are the states that were stable in r²SCAN or might become so, and the hybrid hasn't tested any other charge. The valence-band top is the perfect cell's highest level, moved by r²SCAN's step from its k-point to the true top, and the gap of 1.7 eV is DD-RSH-CAM's by our DFT code. DD-RSH-CAM's share of exact exchange falls from 100% at short range to 12% at long range, which is the inverse of the crystal's electronic permittivity, and is half way between at 0.4 Å.", "As the Fermi level rises through the gap, the defect's charge seems to go from +2 to +1, then 0, then −1. (+2/+1) lies 0.60 eV above the valence-band top and 1.07 eV below the conduction-band bottom. (+1/0) lies 1.33 eV above the valence-band top and 0.34 eV below the conduction-band bottom. (0/−1) lies 1.57 eV above the valence-band top and 0.10 eV below the conduction-band bottom.", "Counting from the valence-band top, the study from r²SCAN+rVV10's energies, in HSE06's gap of 1.5 eV, has (+2/+1) at 0.58 eV; (+1/0) at 1.15 eV; (0/−1) at 1.43 eV. That puts (+2/+1) 0.97 eV, (+1/0) 0.40 eV and (0/−1) 0.12 eV below HSE06's conduction-band bottom.", "At a charge of +2, with one unpaired electron, its 2 nearest Zn (at first 2.59 to 2.77 Å away) move about 0.45 Å outwards, and its 6 nearest Sr (at first 3.01 to 3.15 Å away) move about 0.05 Å outwards. At a charge of +1, its 2 nearest Zn (at first 2.59 to 2.77 Å away) move about 0.2 Å outwards, and its 6 nearest Sr (at first 3.01 to 3.15 Å away) move by under 0.05 Å on average. At a charge of 0, with one unpaired electron and 44% of the atoms' spin on two Zn, its 2 nearest Zn (at first 2.59 to 2.77 Å away) move by up to 0.1 Å outwards and 0.2 Å inwards, and its 6 nearest Sr (at first 3.01 to 3.15 Å away) move by up to 0.1 Å outwards and 0.2 Å inwards. At a charge of −1, its 2 nearest Zn (at first 2.59 to 2.77 Å away) move about 0.15 Å inwards, and its 6 nearest Sr (at first 3.01 to 3.15 Å away) move by up to 0.2 Å outwards and 0.2 Å inwards.", "The study in r²SCAN has these doubts, which the hybrid hasn't tested. With the Fermi level at the conduction-band bottom, Zn on P's site and a distant vacancy of Zn together cost 0.7 eV less, so there this vacancy may turn into such a pair. A separate search, for the crystal's doping limits, found this defect lower, with a formation energy at the valence-band top of 2.65 eV at a charge of −1 and 4.36 eV at −2, though perhaps on another site. So a stable charge or a level may be missing or wrong here.", "The level (0/−1) lies so near the conduction-band bottom that the charge −1 may not be stable."]}, "run_times": {"this_property": ["Our DFT code, r²SCAN DFPT permittivity and Born charges with their ground state (10 atoms, 120 k-points, 540-point k-mesh for the density and further k-points of its own for the field's response): 64 s on 16 vCPUs (AMD EPYC).", "Our DFT code, RPA@r²SCAN dielectric matrix at one q-point with its ground state (10 atoms, 4 k-points, 1,042 empty bands, 150 eV screening cutoff): 33 s on 16 vCPUs (Intel Xeon).", "Our DFT code, DD-RSH-CAM single point (10 atoms, 80 k-points): 68 s on 16 vCPUs (Intel Xeon).", "Our DFT code, r²SCAN single point, 2 runs (10 atoms): 15 s (160 k-points) and 18 s (48 k-points) on 4 vCPUs (AMD EPYC).", "Our DFT code, r²SCAN single point with band energies, 2 runs (10 atoms, 48 k-points): 11 s (bands at 8 k-points) and 24 s (bands at 66 k-points) on 4 vCPUs (AMD EPYC).", "Our DFT code, HSE06 single point (10 atoms, 80 k-points): 48 s on 16 vCPUs (AMD EPYC).", "Our DFT code, r²SCAN single point with band energies (10 atoms, 80 k-points, bands at 4 k-points): 19 s on 4 vCPUs (Intel Xeon).", "Our DFT code, r²SCAN DFPT Γ-point phonons, permittivity and Born charges with their ground state (10 atoms, 120 k-points, 540-point k-mesh for the density and further k-points of its own for the field's response): 68 s on 16 vCPUs (AMD EPYC).", "pydefect, finite-size charge corrections, 17 runs: 1 to 3 s each on 4 vCPUs, summing to 37 s.", "Its runs, timed or not, include those on the perfect crystal, and the semilocal search for the defect's structures."]}}